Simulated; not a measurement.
{"formula": "DyCuSb2", "space_group": "P4/nmm", "property": "surface energy and work function", "of": {"face": "(0 0 1)", "termination": "half a plane of Sb, with Dy at 2.49 Å beneath it as cut"}, "method": {"name": "r²SCAN on a slab", "program": "our DFT code", "known_error": "In our r²SCAN tests, work functions were 0.2 eV too low on average and up to 0.7 (37 faces of 16 crystals), and five elements' mean surface energies within 21% of measurement; compounds' are untested."}, "notes": ["The surface stress is rough: in our test on one face of a metal, it went from 0.8 to 1.9 N/m with the mesh and the thickness.", "The cut leaves half of one plane on each side, and a face that ends in a whole plane can have very different values.", "The cut breaks 22.1 Dy–Sb (3.27 Å) and 11.1 Sb–Sb (3.01 Å) bonds per nm², for the two new faces together.", "The slab is bare and stoichiometric. A learned potential (PET-OMat) chose its cut and starting positions, from which r²SCAN relaxed it. A reconstruction may have been missed, and no other thickness was tried.", "The values leave out spin–orbit coupling.", "The remaining notes are on the crystal's structure and ground state.", "Dy is calculated as trivalent, with its 4f electrons held in the core, so their moment and levels are left out. Its PAW file is pslibrary's, regenerated with an added f projector that was set by agreement with VASP.", "The ground state's values with spin–orbit coupling are our DFT code's without it, plus the changes that VASP finds in r²SCAN, since our DFT code can't add it with our PAW files that hold 4f electrons in the core."], "values": {"surface_energy_J_per_m2": 0.7, "work_function_eV": 4.8, "tensile_surface_stress_averaged_over_directions_N_per_m": 0.3, "outer_atoms_move_out_from_slab_middle_A": {"Sb": {"least": -0.3, "greatest": 0.07}}}, "structure": {"origin_choice": 2, "cell": {"a": 4.251, "c": 10.029}, "sites": [["Dy", "2c", 0.25, 0.25, 0.2518], ["Cu", "2a", 0.75, 0.25, 0], ["Sb", "2b", 0.75, 0.25, 0.5], ["Sb", "2c", 0.25, 0.25, 0.8415]], "relaxed_in": "r²SCAN", "starting_structure": "a calculated one from the Materials Project", "slab": {"atoms": 32, "thickness_A": 20.1, "surface_cell": {"a": 4.25, "b": 8.5, "gamma": 90.0}}}, "ground_state": {"method": "r²SCAN", "program": "our DFT code", "energy_above_hull_meV_per_atom": 0, "magnetic_order_without_4f_moments": "none"}, "notes_on_the_results": {"notes": ["Another cut of this face gives 0.94 J/m², as the mean of its two sides."]}, "run_times": {"this_property": ["The learned potential PET-OMat, first guess at the structure, which DFT may not use (8 atoms): 8 s on 4 vCPUs (AMD EPYC).", "The learned potential PET-OMat, screening and relaxations of candidate slabs, 4 runs (at most 112 atoms): from 30 s (1 face) to 2.5 min (12 faces) on 16 vCPUs (AMD EPYC), summing to 4.7 min.", "Our DFT code, r²SCAN relaxation in a fixed cell, 4 runs (cell with vacuum): from 20 s (16 atoms, 81 k-points, 4 steps) to 61 s (32 atoms, 45 k-points, 6 steps) on 16 vCPUs (AMD EPYC), summing to 3.2 min.", "Our DFT code, r²SCAN single point, 5 runs: from 16 s (16 atoms, 169 k-points, cell with vacuum) to 50 s (32 atoms, 91 k-points, cell with vacuum) on 16 vCPUs (AMD EPYC), summing to 2.7 min.", "Our DFT code, r²SCAN single point, 3 runs (8 atoms): from 27 s (1,183 k-points) to 75 s (1,105 k-points) on 4 vCPUs (AMD EPYC), summing to 2.7 min.", "Together these used 3.0 vCPU-hours.", "These runs were for 4 cuts of its faces together."]}}